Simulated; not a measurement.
{"formula": "CaPdTeO6", "space_group": "P-31c", "property": "dielectric response", "method": {"name": "r²SCAN perturbation theory, at 0 K", "program": "dft", "known_error": "In our tests against measurements, in r²SCAN, electronic permittivities under 5, in transition metals' compounds, were typically 10% off (4 crystals), and static ones under 20 were 4% off (85, mostly measured at room temperature)."}, "notes": ["The indices and the reflectance, at normal incidence, hold well below the gap and above the vibrations, and the polarisability is by Clausius and Mossotti's relation. A single permittivity is a mean over directions, and the single index and the reflectance follow from the mean electronic permittivity. The principal indices are listed lowest first, and the birefringence is their spread.", "Tensors have x along a and y in the plane of a and b, and a Born tensor is that of the atom at its site's listed position, with a row for each direction of the field.", "The listed frequencies are harmonic, at Γ and transverse, with each degenerate set given once. Stability away from Γ wasn't calculated.", "The values leave out spin–orbit coupling.", "The remaining notes are on the crystal's structure and ground state.", "In our tests on compounds of Rh, Ir, Pd, Pt or Au with oxygen or a halogen, the gap in r²SCAN was typically 30 to 50% narrower than HSE06's, which may itself be too wide."], "caution": "Some of these results are doubtful; see the notes after them.", "structure": {"cell": {"a": 5.162, "c": 10.092}, "sites": [["Ca", "2b", 0, 0, 0], ["Pd", "2c", "1/3", "2/3", 0.25], ["Te", "2d", "2/3", "1/3", 0.25], ["O", "12i", 0.0092, 0.3695, 0.6432]], "relaxed_in": "r²SCAN", "starting_structure": "a calculated one from the Alexandria database"}, "values": {"static_permittivity": 9.81, "electronic_permittivity": 4.66, "ionic_permittivity": 5.15, "refractive_index": 2.16, "principal_refractive_indices": [1.81, 2.314, 2.314], "birefringence": 0.504, "reflectance_below_the_gap": 0.135, "electronic_polarisability_Å3_per_formula_unit": 15.3, "static_permittivity_tensor": [[11.2, 0, 0], [0, 11.2, 0], [0, 0, 7.09]], "electronic_permittivity_tensor": [[5.35, 0, 0], [0, 5.35, 0], [0, 0, 3.28]], "born_charges_e": [{"site": "Ca", "mean": 2.83, "tensor": [[2.57, 0.21, 0], [-0.21, 2.57, 0], [0, 0, 3.36]]}, {"site": "Pd", "mean": 2.65, "tensor": [[3.28, 0, 0], [0, 3.28, 0], [0, 0, 1.38]]}, {"site": "Te", "mean": 4.75, "tensor": [[5.98, 0, 0], [0, 5.98, 0], [0, 0, 2.3]]}, {"site": "O", "mean": -1.71, "tensor": [[-2.53, -0.61, 0.41], [-0.05, -1.42, -0.31], [0.35, -0.37, -1.17]]}], "infrared_active_frequencies_cm-1": [176, 179, 195, 212, 223, 276, 320, 335, 510, 562, 571, 592, 623, 670], "permittivity_that_each_adds": [0.02, 0.71, 1.21, 0.1, 0.13, 0.23, 0.65, 0.02, 1.62, 0.0, 0.0, 0.15, 0.23, 0.08], "other_optical_frequencies_cm-1": [71, 104, 196, 242, 266, 273, 322, 332, 345, 345, 512, 562, 565, 585, 590, 600, 673, 681, 684, 689], "highest_polar_longitudinal_frequency_cm-1": 696}, "ground_state": {"method": "r²SCAN", "program": "dft", "energy_above_hull_meV_per_atom": 0, "magnetic_order": "none"}, "notes_on_the_results": {"notes": ["The k-mesh may be coarse for the vibrations. It wasn't refined further, since a small error in their forces would change the static permittivity by under 4%.", "Of the 5.15 that the ions add to the mean permittivity, 1.62 comes from the vibration at 510 cm⁻¹ (kinetic energy 82% O and 16% Pd), 1.21 from that at 195 cm⁻¹ (88% Ca) and 0.71 from that at 179 cm⁻¹ (35% O, 34% Ca, 19% Pd and 12% Te). The polar vibrations' mean frequency, weighted by what each adds and taken over inverse squares, is 260 cm⁻¹.", "The lowest optical vibration's kinetic energy is 39% Te, 33% Pd and 28% O, and the highest one's 79% O and 11% Pd.", "The structure's symmetry forbids piezoelectricity."]}, "run_times": {"this_property": ["r²SCAN DFPT Γ-point phonons, permittivity and Born charges with their ground state (18 atoms, 75 k-points, further k-points of its own for the field's response): 40 s on 16 vCPUs (AMD EPYC)."]}}